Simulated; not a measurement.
{"reaction": "Si(GeH3)F3 → SiF3 + GeH3", "what": "Loss of GeH3 from trifluoro(germyl)silane as a radical, in the gas", "ligands": {"GeH3": "germyl"}, "about": "Each species is calculated as one uncharged molecule in vacuum, in its lowest form found, whatever its form in a real solid, liquid or vapour. Molecules are chosen to fill series, and some have never been made.", "series": ["Loss of X from SiF3X as a radical, in the gas", "Loss of GeH3 from Si(GeH3)Z3 as a radical, in the gas"], "method": {"program": "The DFT code, in Gaussian basis sets, with all electrons and scalar relativity (X2C).", "structures": "Shapes, conformers and spins were searched with the learned potential OrbMol-v2. The lowest few of each spin were then relaxed in PBE0-D3(BJ), which also gave the harmonic vibrations. That used x2c-TZVPPall on C and H, and the energies' basis on other atoms.", "energies": "Single points on those structures, each with a search for lower electronic states, in x2c-TZVPPall (quadruple zeta from K on) with added diffuse functions, and with no counterpoise correction. Open shells are unrestricted, and so is a singlet where that lowers it. Each species has the spin that is lowest in ωB97M-V, which is the main method. ωB97M(2) is a double hybrid.", "CCSD(T)": "On restricted Hartree–Fock orbitals, in x2c-TZVPPall, plus MP2's change on going to x2c-QZVPPall with added diffuse functions. Hf to Hg instead have cc-pwCVTZ-PP and cc-pwCVQZ-PP, with core potentials. The valence is correlated, with any shells just under it, and the rest is frozen. It isn't extrapolated to a complete basis.", "thermal_terms": "An ideal gas at 1 bar, of rigid rotors with PBE0-D3(BJ)'s unscaled harmonic vibrations. The entropy of modes under about 100 cm⁻¹ is damped by Grimme's formula. Only one conformer counts, so entropies and free energies of floppy molecules are rough. All the methods share these terms, and the spin–orbit shift.", "charges_and_bond_orders": "Intrinsic charges and spin populations come from the DFT code's own form of intrinsic atomic orbitals, and bond orders are Wiberg–Mayer indices in similar orbitals.", "spin_orbit_coupling": "Only degenerate radicals' first-order lowering is counted, from their PBE0 orbitals, or for a free atom from the DFT code's built-in PBE atom."}, "check_against_measurements": "On 36 measured main-group bond enthalpies (nearly all to H, halogens or alkyls, and none of them to Ga or In), ωB97M-V is off by a mean of 10 kJ/mol (3.1%), and passes the marks that were set beforehand. Its changes between like molecules are 18% off, and 40 of the 40 clear ones have the right sign. The other methods' mean errors are PBE0-D3(BJ) 4.7% on 39, r²SCAN-D4 5.4% on 39, ωB97M(2) 3.3%, CCSD(T) 3.3% on 38. Cases that the two ωB97M functionals were probably fitted to don't count for those.", "check_of_the_search": "Of 139 random reactions that were searched again, with 2.5 times the effort and other random starts, 0 of 263 species and 2 of 32 saddles came out over 4 kJ/mol lower. The largest fall in a barrier was 41 kJ/mol (13%). The reaction enthalpies moved by a mean of 0.1 kJ/mol (0.04%). That leaves out 1 whose repeat hadn't ended.", "products_less_reactants": {"enthalpy_at_298_K_kJ_per_mol": {"ωB97M-V": 331.9, "PBE0-D3(BJ)": 321.5, "r²SCAN-D4": 310.3, "ωB97M(2)": 332.6, "CCSD(T)": 333.1}, "agreement": "The 5 values agree on its sign. They span 23 kJ/mol, or 7% of ωB97M-V's.", "its_parts_kJ_per_mol": {"ωB97M-V electronic energy": 341.5, "spin–orbit shift": 0.0, "PBE0-D3(BJ) zero-point energy": -11.8, "heating to 298 K": 2.2}, "PBE0-D3(BJ)_entropy_at_298_K_J_per_mol_K": 162, "ωB97M-V_Gibbs_energy_at_1_bar_kJ_per_mol": {"298 K": 284, "500 K": 250, "700 K": 218}, "D3(BJ)_dispersion's_part_of_PBE0's_value_kJ_per_mol": 6.2}, "the_broken_bond_in_PBE0-D3(BJ)": {"ligand": "GeH3", "distances_Å": {"Si–Ge": 2.355}, "bond_order": 0.91, "relaxed_force_constant_N_per_m": 173, "ligand's_intrinsic_charge_e": -0.05, "ligand's_Bader_charge_e": 0.07, "electronic_energy_to_part_the_unrelaxed_fragments_kJ_per_mol": 331, "their_relaxation_afterwards_kJ_per_mol": {"the rest": 0, "the ligand": -1}}, "ceilings_on_the_rate": {"method": "A rough ceiling, as no path was searched: the equilibrium constant, times the rate at which the two products would rejoin if every collision of hard spheres 5 Å across did so, and at most kT/h. A barrier to rejoining, a change of spin or the need to line up makes the real rate lower, perhaps by powers of ten. It's the forward rate alone, in the high-pressure limit, so a small molecule at a reactor's pressure can be far slower, and a surface far faster. The rates aren't checked against measurements, and an error of 10 kJ/mol changes one 8-fold at 300 °C. The methods share their entropies, whose error can be tenfold too, and isn't in the spread.", "200 °C": {"log10_of_the_rate_per_s": {"ωB97M-V": -18.3, "PBE0-D3(BJ)": -17.2, "r²SCAN-D4": -15.9, "ωB97M(2)": -18.4, "CCSD(T)": -18.5}, "spread_across_methods_in_powers_of_ten": 2.5, "in_ωB97M-V": {"set_by": "the products' parting", "ΔH_kJ_per_mol": 330, "log10_of_the_prefactor_of_exp(−ΔH/RT)_per_s": 18.1}}, "300 °C": {"log10_of_the_rate_per_s": {"ωB97M-V": -12.0, "PBE0-D3(BJ)": -11.0, "r²SCAN-D4": -10.0, "ωB97M(2)": -12.0, "CCSD(T)": -12.1}, "spread_across_methods_in_powers_of_ten": 2.1, "in_ωB97M-V": {"set_by": "the products' parting", "ΔH_kJ_per_mol": 329, "log10_of_the_prefactor_of_exp(−ΔH/RT)_per_s": 18.0}}, "400 °C": {"log10_of_the_rate_per_s": {"ωB97M-V": -7.5, "PBE0-D3(BJ)": -6.7, "r²SCAN-D4": -5.8, "ωB97M(2)": -7.6, "CCSD(T)": -7.6}, "spread_across_methods_in_powers_of_ten": 1.8, "in_ωB97M-V": {"set_by": "the products' parting", "ΔH_kJ_per_mol": 328, "log10_of_the_prefactor_of_exp(−ΔH/RT)_per_s": 17.9}}}, "species": [{"species": "Si(GeH3)F3", "name": "trifluoro(germyl)silane", "formula": "H3F3GeSi", "spin": "singlet", "starts_relaxed": {"by the learned potential": 16, "by DFT, until clearly higher": 4}, "in_PBE0-D3(BJ)": {"bonds_to_the_centre": [{"ligand": "GeH3", "count": 1, "distances_Å": {"Si–Ge": 2.355}, "bond_order": 0.91, "relaxed_force_constant_N_per_m": 173, "ligand's_intrinsic_charge_e": -0.05}, {"ligand": "F", "count": 3, "distances_Å": {"Si–F": 1.581}, "bond_order": 0.68, "relaxed_force_constant_N_per_m": 556, "ligand's_intrinsic_charge_e": -0.55}], "angles_degrees": {"F–Si–F": [107], "F–Si–Ge": [112]}, "centre's_charge_e": {"intrinsic": 1.69, "Bader": 2.49}, "dipole_moment_D": 2.1, "highest_filled_level_eV": -9.27, "orbital_gap_eV": 8.71, "zero_point_energy_kJ_per_mol": 86.5, "entropy_at_298_K_J_per_mol_K": 351, "strongest_harmonic_infrared_bands_[cm⁻¹,km/mol]": [[472, 77], [778, 256], [861, 78], [957, 344], [2176, 170]], "atoms_Å": "Si 0.000 0.000 0.000; Ge -1.587 0.626 1.624; H -0.860 1.024 2.902; H -2.394 1.807 1.098; H -2.509 -0.555 1.898; F 1.003 1.177 -0.328; F 0.873 -1.231 0.474; F -0.684 -0.417 -1.363"}}, {"species": "SiF3", "name": "silicon trifluoride", "formula": "F3Si", "spin": "doublet", "⟨S²⟩_in_ωB97M-V": 0.751, "starts_relaxed": {"by the learned potential": 16, "by DFT, until clearly higher": 3}, "in_PBE0-D3(BJ)": {"bonds_to_the_centre": [{"ligand": "F", "count": 3, "distances_Å": {"Si–F": 1.581}, "bond_order": 0.73, "relaxed_force_constant_N_per_m": 555, "ligand's_intrinsic_charge_e": -0.54}], "angles_degrees": {"F–Si–F": [108]}, "centre's_charge_e": {"intrinsic": 1.63, "Bader": 2.55}, "centre's_intrinsic_spin_population": 0.83, "dipole_moment_D": 1.11, "highest_filled_level_eV": -7.92, "orbital_gap_eV": 4.48, "zero_point_energy_kJ_per_mol": 22.1, "entropy_at_298_K_J_per_mol_K": 283, "strongest_harmonic_infrared_bands_[cm⁻¹,km/mol]": [[282, 20], [399, 58], [826, 75], [954, 371]], "atoms_Å": "Si 0.000 0.000 0.000; F -1.015 0.765 0.940; F -0.079 0.652 -1.438; F 1.459 0.234 0.562"}}, {"species": "GeH3", "name": "germyl radical", "formula": "H3Ge", "smiles": "[GeH3]", "spin": "doublet", "⟨S²⟩_in_ωB97M-V": 0.751}], "run_times": ["search over shapes, conformers and spins, with the learned potential OrbMol-v2, 3 runs (4 to 8 atoms): 14 to 37 s each on 4 vCPUs (AMD EPYC).", "PBE0-D3(BJ) relaxations and vibrations, in the DFT code, 3 runs (4 to 8 atoms): 34 to 277 s each on 4 vCPUs (AMD EPYC).", "single points in four functionals, with PBE0's charges and bond orders, in the DFT code, 3 runs (4 to 8 atoms): 13 to 59 s each on 4 vCPUs (AMD EPYC).", "CCSD(T) in a triple-zeta basis, and MP2 in a quadruple-zeta one, in the DFT code (8 atoms): 46 s on 8 vCPUs (AMD EPYC).", "CCSD(T) in a triple-zeta basis, and MP2 in a quadruple-zeta one, in the DFT code, 2 runs (4 atoms): 16 s each on 4 vCPUs (AMD EPYC).", "PBE0-D3(BJ) single points of the two unrelaxed fragments, in the DFT code (4 atoms): 9 s on 4 vCPUs (AMD EPYC)."]}